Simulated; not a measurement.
{"formula": "Cs2CoCrS4", "space_group": "Fddd", "property": "effective masses", "method": {"name": "r²SCAN+rVV10 without spin–orbit coupling or phonons, as the bare bands' conductivity masses, averaged over each edge's carriers at 300 K", "program": "The DFT code and BoltzTraP2 26.3.1"}, "notes": ["A carrier's mass is the harmonic mean over directions.", "The distance to the next band is the least at one k-point, among the states within 0.1 eV of the edge.", "A density-of-states mass is that of one band with both spins which would hold as many carriers.", "The moments are held in their order, which a real crystal may have lost at 300 K. Another order, even of nearly the same energy, can halve or double a heavy mass.", "Coordinates of k are in the reciprocal axes of the conventional cell.", "The remaining notes are on the crystal's structure and ground state.", "r²SCAN's large moments can open a gap in a chalcogenide or pnictide of Fe, Co or Ni that is really a metal, as FeSe is, though a real gap may also be over twice as wide.", "r²SCAN+rVV10 can choose the wrong magnetic order, or give one to a crystal that really has none."], "caution": "Some of these results are doubtful; see the notes after them.", "structure": {"origin_choice": 2, "cell": {"a": 5.398, "b": 13.775, "c": 24.347}, "sites": [["Cs", "16g", 0.125, 0.125, 0.4479], ["Co", "8a", 0.125, 0.125, 0.125], ["Cr", "8b", 0.125, 0.125, 0.625], ["S", "32h", 0.1171, 0.287, 0.9263]], "relaxed_in": "r²SCAN+rVV10", "starting_structure": "a calculated one from the Alexandria database"}, "values": {"electron_mass_mₑ": 5.1, "electron_masses_by_direction_mₑ": {"along a": 2.3, "along b": 9.7, "along c": 23}, "electron_density_of_states_mass_mₑ": 4.8, "effective_density_of_conduction_states_at_300_K_per_cm3": 2.6e+20, "conduction_bottom_at": "Γ", "distance_to_the_next_conduction_band_of_its_spin_eV": 0.0, "distance_to_the_conduction_bottom_of_the_other_spin_eV": 1.16, "hole_mass_mₑ": 2.9, "hole_masses_by_direction_mₑ": {"along a": 1.1, "along c": 12, "along b": 30}, "hole_density_of_states_mass_mₑ": 4.0, "effective_density_of_valence_states_at_300_K_per_cm3": 2e+20, "valence_top_at": "near k = (0.5, 0.25, 0)", "distance_to_the_next_valence_band_of_its_spin_eV": 0.0, "distance_to_the_valence_top_of_the_other_spin_eV": 0.79}, "ground_state": {"method": "r²SCAN+rVV10", "program": "dft", "energy_above_hull_meV_per_atom": 0, "magnetic_order": "ferrimagnetic", "kind_of_order_is_decided_in_this_method": false}, "notes_on_the_results": {"notes": ["The gap of these bands, 0.16 eV, is well under HSE06's, 1.33, but HSE06 can overstate the gaps of such compounds, so either may be the nearer.", "The real crystal may be a metal, without these band edges.", "The remaining notes are on the crystal's structure and ground state.", "The magnetic order is undecided, since the lowest states are too close to rank with confidence."], "on_the_method": {"known_error": "We have no test on magnets or on bands as narrow as its electrons', whose masses depend strongly on the functional, and whose real carriers often hop as small polarons."}}, "run_times": {"this_property": ["r²SCAN+rVV10 single point with band energies, 6 runs (16 atoms, 120 k-points, spin-polarised): from 18 s (bands at 1 k-point) to 1.8 min (bands at 320 k-points) on 16 vCPUs, summing to 5.8 min.", "BoltzTraP2, band interpolation and Boltzmann transport (16 atoms, 8 bands, 486 irreducible k-points): 4 s on 4 vCPUs (Intel Xeon).", "Together these used 93 vCPU-minutes."]}}